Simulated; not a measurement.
{"formula": "LiSrP", "space_group": "P6_3/mmc", "property": "relaxed structure and formation energy", "method": {"name": "r²SCAN", "program": "dft", "known_error": "On compounds other than oxides and halides in our tests, it missed measured formation enthalpies by 0.06 eV per atom and volumes by 1.6% on average. Its competing phases and elements may have used any of our builds. Put on one zero, their energies agreed within 0.13 meV per atom in nine of ten, but about one magnetic run in fifty ended in another state."}, "notes": ["A learned potential took the relaxation's first steps, and DFT finished it. No distortion of lower symmetry was looked for, except any that an order of spins or orbitals brings, so the crystal may be unstable against one.", "The hull is built from a list of measured and predicted phases of these elements, in the same method. Most of those were relaxed by a learned potential and then loosely by DFT, which in a few left the potential's cell as it was.", "The formation energy is relative to bcc Li, fcc Sr (ferromagnetic in r²SCAN, unlike the real metal; the moments lower that metal by about 8 meV per Sr atom) and black P (measured enthalpies usually start from red P or else from white P, which lies higher).", "The gap in r²SCAN is typically 20 to 30% too narrow, by our tests."], "values": {"formation_energy_eV_per_atom": -1.156, "energy_above_hull_meV_per_atom": 0, "cohesive_energy_eV_per_atom": 3.41, "band_gap_eV": 1.74, "gap_is_direct": false, "least_direct_gap_eV": 1.87, "density_g_per_cm3": 3.13, "volume_Å3_per_atom": 22.21, "magnetic_order": "none", "dimensions_of_bonding": 3, "is_polar": false, "nearest_neighbours_Å": {"Li–P": 2.52, "Li–Sr": 3.23}, "neighbours": {"Li": "3 P at 2.52 Å and 6 Sr at 3.23 Å [LiP₃ trigonal plane]", "Sr": "6 Li at 3.23 Å and 6 P at 3.23 Å [SrP₆ octahedron, angles 85 to 95°]", "P": "3 Li at 2.52 Å and 6 Sr at 3.23 Å"}, "lowest_mixture_of_other_formulas": [{"formula": "Li4SrP2", "space_group": "R-3m", "share_of_atoms": 0.583, "formation_energy_eV_per_atom": -0.964, "structure_is_from": "the Materials Project"}, {"formula": "Sr3P2", "space_group": "I-42d", "share_of_atoms": 0.417, "formation_energy_eV_per_atom": -1.259, "structure_is_from": "the Materials Project"}], "energy_above_that_mixture_meV_per_atom": -69}, "structure": {"cell": {"a": 4.373, "c": 8.047}, "sites": [["Li", "2c", "1/3", "2/3", 0.25], ["Sr", "2a", 0, 0, 0], ["P", "2d", "1/3", "2/3", 0.75]], "relaxed_in": "r²SCAN", "before_relaxation": {"source": "a calculated one from the Materials Project", "space_group": "P6_3/mmc", "cell": {"a": 4.371, "c": 8.041}, "sites": [["Li", "2c", "1/3", "2/3", 0.25], ["Sr", "2a", 0, 0, 0], ["P", "2d", "1/3", "2/3", 0.75]]}}, "notes_on_the_results": {"notes": ["Through its 3 P, Li shares edges with 6 Sr, and corners with 6 Li (Li–P–Li 120°) and 6 Sr. Through its 6 P, Sr shares faces with 2 Sr, edges with 6 Li and 6 Sr, and corners with 6 Li and 12 Sr (Sr–P–Sr 134°).", "Another structure of this formula, one built by analogy with a form of LiSrAs, in space group Pnma, lies 6 meV per atom above the crystal.", "The relaxed crystal is itself among the listed phases, one from the Materials Project, and the Materials Project or the COD lists a sample in its space group.", "No moments survive from a start with parallel spins.", "The band gap is indirect, from Γ to M. The least direct gap lies at Γ."]}, "run_times": {"relaxation_and_ground_state": ["r²SCAN single point, 2 runs (6 atoms): 5 s (81 k-points, spin-polarised) and 6 s (405 k-points) on 4 vCPUs (AMD EPYC).", "r²SCAN relaxation (6 atoms, 81 k-points, 3 steps): 6 s on 4 vCPUs (Intel Xeon).", "r²SCAN single point with band energies, 2 runs (6 atoms, 81 k-points): 6 s (bands at 8 k-points) and 8 s (bands at 61 k-points) on 4 vCPUs (AMD EPYC).", "Together these used 2.1 vCPU-minutes."]}}